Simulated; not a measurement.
{"subject": "Diffusion of one Cr adatom on graphene", "series": ["Adatoms on graphene, in which the adatom changes", "Cr adatoms on free-standing monolayers, in which the monolayer changes"], "substrate": "The cell has C₅₀ and one adatom, in 12.27 × 12.27 Å at 60°, and is 15.5 Å high. The sheet is free-standing, with no atom held, and its unstrained r²SCAN+rVV10 lattice constant is 2.455 Å. The clean slab was relaxed in each semilocal method, also from one random shake, which found nothing lower by over 0.02 eV.", "method": {"r²SCAN+rVV10": "Plane-wave PAW in the DFT code, with a cutoff of 510 eV (the middle of a smooth one), 4 × 4 k-points centred on Γ, Gaussian smearing of 0.05 eV extrapolated to zero, and a dipole correction. Spin is collinear, with a free moment. Each site and saddle is converged to 0.03 eV/Å on DFT's own forces, and each saddle's DFT curvature along its path is negative or nearly zero, unless a doubt says otherwise. Forces had an SCF tolerance of 1e-6 eV an atom, which is looser than the default. Each energy had the default, and the program's search for lower electronic states.", "rev-vdW-DF2": "Converged in the same way at its own lattice constant (+0.4%), with a cutoff of 420 eV. r²SCAN+rVV10's points didn't give its barriers, so it had a search of its own, from those paths.", "PBEsol": "Converged in the same way at its own lattice constant (+0.2%), with a cutoff of 420 eV. r²SCAN+rVV10's points didn't give its barriers, so it had a search of its own, from those paths.", "search": "The learned potential PET-OMat-S v1.0.0, corrected to this case's 101 r²SCAN+rVV10 points, proposed the structures. From 4 unlike places it found 3 sites and traced 3 paths between sites. Exchange with the surface's atoms isn't covered. Every energy here is DFT's, but which sites a saddle joins, and the stability of each point in other directions, rest on that corrected potential.", "left_out": "The energies have no zero-point or thermal part, and no spin–orbit coupling. The cell is neutral, and the surface has no defects but those named."}, "known_errors": ["Against 87 measured barriers on flat faces, mostly of metals, r²SCAN+rVV10's median error is 26% (0.08 eV), more often too high than too low, which misses our mark of 20%. Between cases that share an adatom or a substrate and differ by over 0.1 eV, it has the right order in 169 of 186 pairs, with a mean error of 47% of the mean difference. The measurements have errors too, and those of different laboratories sometimes differ severalfold. Only 9 of them aren't on metals (Ge(001), Si(001), TiO2(110), graphene), and there the median error is 31% (0.09 eV), or 26% in PBEsol.", "Against 26 measured adsorption energies of metal atoms, nearly all on metals, r²SCAN+rVV10's median error is 26% (0.53 eV; always guessing the measured median gives 15%), and it binds too strongly in 21. That misses our mark of 10%.", "A harder search from other starts, begun on another potential, was made for 10 random cases of this sort. It changed 1 of 8 barriers by over 0.03 eV (+0.03 eV), and 1 more had a value in only one of the searches. Rearranged structures are only met by chance, and it met one over 0.1 eV below the usual search's lowest in none of those cases. In one its lowest site was 0.4 eV (15%) higher.", "In 5 random cases on sheets, a wider cell changed barriers by a mean of 0.01 eV (2% of their mean size) and at most 0.02 eV, and adsorption energies by a mean of 0.03 eV (1% of their mean size) and at most 0.08 eV. In 1 case the larger cell gave no barrier."], "meanings": "An adsorption energy is from the clean slab and the free atom, and is negative where the atom binds. A barrier for hopping is the highest saddle on the lowest route that was found from the adatom's lowest site to a copy of it, less that site's energy. A structure counts as rearranged, and not as a site, if an atom of the slab has left its place, or if the adatom lies over 2 Å below where it would touch the slab from above (by covalent radii).", "energies_eV": {"barrier for hopping, in the easiest direction": {"rev-vdW-DF2": 0.006, "PBEsol": 0.071}, "adsorption energy": {"r²SCAN+rVV10": -0.412, "rev-vdW-DF2": -0.424, "PBEsol": -0.519}}, "not_found": ["r²SCAN+rVV10 has no barrier for hopping in the easiest direction, as it didn't converge on a saddle at the top of the path."], "agreement_between_methods": ["The barrier for hopping spans 0.065 eV among these 2 methods, or 169% of their mean size.", "The adsorption energy spans 0.107 eV among these 3 methods, or 24% of their mean size.", "They agree on the sign of each energy that more than one of them gives."], "rates_per_second": {"about": "At 25, 100, 250 and 400 °C, for crossing one copy of that saddle from the site that its barrier counts from, by transition-state theory with no tunnelling or recrossing. The prefactors haven't been checked against measurements, and an error of 0.1 eV in a barrier changes a rate 49-fold at 25 °C and 5.6-fold at 400 °C.", "hopping, in the easiest direction": {"prefactor": "6.2e12, 7.8e12, 1.1e13, 1.4e13 (assumed to be kT/h, so these rates may be tenfold off or more)", "note": "The barrier is under 3 kT from 25 °C in rev-vdW-DF2 and PBEsol. The motion is then no longer by separate hops, and the rate is only a scale.", "rev-vdW-DF2": "4.9e12, 6.5e12, 9.5e12, 1.3e13", "PBEsol": "3.9e11, 8.5e11, 2.3e12, 4.1e12", "fastest_over_slowest": "13, 7.5, 4.2, 3.1"}}, "sites_and_saddles_in_r²SCAN+rVV10": {"lowest site": {"place": "a bond's middle", "nearest_neighbours_A": "1 C at 2.41, 1 C at 2.42", "height_over_the_clean_slab's_outermost_atom_A": 2.34, "most_displaced_atom_of_the_slab": "C, by 0.03 Å", "adatom's_Bader_charge_e": 0.34, "adatom's_Hirshfeld_moment_muB": 5.34, "cell's_moment_muB": 5.83, "change_in_the_work_function_eV": -0.23, "atoms_around_the_adatom_A": "Cr 0.00 0.00 0.00; C 0.62 -0.35 -2.31; C -0.62 0.37 -2.31; C 0.62 -1.77 -2.33; C -1.85 -0.35 -2.33; C 1.85 0.37 -2.33; C -0.61 1.79 -2.33; C -0.61 -2.47 -2.34; C -1.84 -1.76 -2.34; C 1.85 1.79 -2.34; C 0.62 2.50 -2.34; C 1.85 -2.47 -2.34; C -3.07 0.37 -2.34; C 3.07 -0.34 -2.34; C -1.84 2.50 -2.34"}, "other site 1": {"energy_over_the_lowest_site_eV": -0.001, "place": "the site above C", "nearest_neighbours_A": "1 C at 2.33, 1 C at 2.70, 1 C at 2.77", "height_over_the_clean_slab's_outermost_atom_A": 2.37, "most_displaced_atom_of_the_slab": "C, by 0.04 Å", "adatom's_Bader_charge_e": 0.32, "adatom's_Hirshfeld_moment_muB": 5.36, "cell's_moment_muB": 5.93, "change_in_the_work_function_eV": -0.21, "atoms_around_the_adatom_A": "Cr 0.00 0.00 0.00; C -0.07 -0.09 -2.33; C 1.16 0.62 -2.35; C -1.31 0.62 -2.36; C -0.07 -1.52 -2.36; C 1.16 2.04 -2.37; C 2.39 -0.09 -2.37; C -1.30 2.04 -2.37; C 1.16 -2.22 -2.37; C -2.53 -0.09 -2.37; C -1.30 -2.22 -2.37; C -0.07 2.75 -2.37; C 2.38 -1.51 -2.37; C -2.53 -1.51 -2.37"}, "other site 2": {"energy_over_the_lowest_site_eV": 0.011, "place": "0.4 Å from a hexagon's centre", "nearest_neighbours_A": "1 C at 2.45, 1 C at 2.46, 1 C at 2.65, 1 C at 2.66, 2 C at 2.84", "height_over_the_clean_slab's_outermost_atom_A": 2.21, "most_displaced_atom_of_the_slab": "C, by 0.01 Å", "adatom's_Bader_charge_e": 0.38, "adatom's_Hirshfeld_moment_muB": 5.25, "cell's_moment_muB": 5.67, "change_in_the_work_function_eV": -0.2, "atoms_around_the_adatom_A": "Cr 0.00 0.00 0.00; C 0.83 -0.71 -2.20; C 0.83 0.72 -2.20; C -0.40 -1.42 -2.21; C -0.41 1.43 -2.21; C -1.64 -0.71 -2.21; C -1.64 0.72 -2.21; C 2.06 -1.42 -2.21; C 2.06 1.43 -2.21; C -0.40 -2.84 -2.21; C -0.40 2.85 -2.21; C -2.86 -1.41 -2.21; C -2.86 1.42 -2.21; C 3.28 -0.70 -2.20; C 3.28 0.71 -2.20; C 2.05 -2.83 -2.21; C 2.05 2.84 -2.21"}}, "in_the_other_searches": {"rev-vdW-DF2": {"lowest site": {"place": "a bond's middle", "nearest_neighbours_A": "2 C at 2.38", "size_of_the_adatom's_moment_muB": 5.23}, "saddle of the easiest hop": {"place": "0.4 Å from the site above C", "nearest_neighbours_A": "1 C at 2.31, 2 C at 2.62", "size_of_the_adatom's_moment_muB": 5.24}}, "PBEsol": {"lowest site": {"place": "a hexagon's centre", "nearest_neighbours_A": "3 C at 2.41, 3 C at 2.42", "size_of_the_adatom's_moment_muB": 4.86}, "saddle of the easiest hop": {"place": "a bond's middle", "nearest_neighbours_A": "1 C at 2.28, 1 C at 2.30", "size_of_the_adatom's_moment_muB": 5.1}}}, "clean_surface": {"work_function_eV": {"r²SCAN+rVV10": 4.27, "rev-vdW-DF2": 4.4, "PBEsol": 4.31}}, "free_atom": {"moment_muB": {"r²SCAN+rVV10": 6.0, "rev-vdW-DF2": 6.0, "PBEsol": 6.0}}, "run_times": ["r²SCAN+rVV10 scan of a sheet's lattice constant in the DFT code (2 atoms): 6 s on 8 vCPUs (AMD EPYC).", "r²SCAN+rVV10 relaxation of a clean slab (50 atoms): 67 s on 16 vCPUs (AMD EPYC).", "search for sites and paths on the learned potential PET-OMat-S v1.0.0 (51 atoms): 51 s on 8 vCPUs (AMD EPYC).", "r²SCAN+rVV10 single points that steer the search in the DFT code, 3 runs (51 atoms): 139 to 404 s each on 16 vCPUs (AMD EPYC, Intel Xeon, Intel Xeon 6975P-C).", "search for sites and paths on the learned potential PET-OMat-S v1.0.0, corrected to the DFT points so far, 11 runs (51 atoms): 85 to 248 s each on 8 vCPUs (AMD EPYC, Intel Xeon).", "r²SCAN+rVV10 points that settle a minimum, and its search for lower states, in the DFT code, 6 runs (51 atoms): 235 to 913 s each on 16 vCPUs (AMD EPYC, Intel Xeon, Intel Xeon 6975P-C).", "r²SCAN+rVV10 points that settle a saddle, and its search for lower states, in the DFT code, 5 runs (51 atoms): 1,871 to 7,665 s each on 16 vCPUs (AMD EPYC, Intel Xeon).", "r²SCAN+rVV10 single point of a clean slab, with the search for lower states, in the DFT code (50 atoms): 67 s on 16 vCPUs (AMD EPYC).", "r²SCAN+rVV10 states of a free atom in the DFT code (1 atoms): 31 s on 8 vCPUs (AMD EPYC).", "rev-vdW-DF2 scan of a sheet's lattice constant in the DFT code (2 atoms): 8 s on 8 vCPUs (AMD EPYC).", "rev-vdW-DF2 relaxation of a clean slab, 2 runs (50 atoms): 6 to 47 s each on 16 vCPUs (AMD EPYC).", "rev-vdW-DF2 single point of a clean slab, with the search for lower states, in the DFT code (50 atoms): 43 s on 16 vCPUs (AMD EPYC).", "rev-vdW-DF2 states of a free atom in the DFT code (1 atoms): 19 s on 8 vCPUs (AMD EPYC).", "rev-vdW-DF2 points that settle a minimum, and its search for lower states, in the DFT code, 3 runs (51 atoms): 116 to 389 s each on 16 vCPUs (AMD EPYC).", "search for sites and paths on the learned potential PET-OMAD-S v1.0.0, corrected to the DFT points so far, 4 runs (51 atoms): 120 to 395 s each on 8 vCPUs (AMD EPYC, Intel Xeon).", "rev-vdW-DF2 single points that steer the search in the DFT code, 3 runs (51 atoms): 53 to 128 s each on 16 vCPUs (AMD EPYC, Intel Xeon).", "rev-vdW-DF2 points that settle a saddle, and its search for lower states, in the DFT code, 2 runs (51 atoms): 397 to 816 s each on 16 vCPUs (AMD EPYC, Intel Xeon).", "PBEsol scan of a sheet's lattice constant in the DFT code (2 atoms): 5 s on 8 vCPUs (AMD EPYC).", "PBEsol relaxation of a clean slab, 2 runs (50 atoms): 5 to 38 s each on 16 vCPUs (AMD EPYC).", "PBEsol single point of a clean slab, with the search for lower states, in the DFT code (50 atoms): 46 s on 16 vCPUs (AMD EPYC).", "PBEsol states of a free atom in the DFT code (1 atoms): 10 s on 8 vCPUs (AMD EPYC).", "PBEsol points that settle a minimum, and its search for lower states, in the DFT code (51 atoms): 337 s on 16 vCPUs (Intel Xeon).", "PBEsol single points that steer the search in the DFT code (51 atoms): 77 s on 16 vCPUs (AMD EPYC 9755).", "PBEsol points that settle a saddle, and its search for lower states, in the DFT code (51 atoms): 161 s on 16 vCPUs (AMD EPYC)."]}